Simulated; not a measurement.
{"material": "amorphous Al₂Ba₂O₅ on Ge", "family": "amorphous insulators on silicon, germanium and other cubic channels", "design": {"channel": "Ge", "host": "Ba", "guest": "Al", "share": 0.5, "nitrogen": 0}, "what": "one cell of amorphous Al₂Ba₂O₅", "formula": "Al24Ba24O60", "method": "Quenched from the melt with the learned potential PET-MAD, which also gave the vibrations, and relaxed with its cell in r²SCAN (our DFT code). The gap with vibrations is from one snapshot, so its difference from the gap at rest is noisy. A gap is at Γ. It passes over one filled level for every 20 anions, and up to as many empty ones that are spread over fewer than ten atoms. Our DFT code is version 0.2.0, and VASP is version 6.6.1, in our patched build r10. PET-MAD gives forces in two ways, as the gradient of its energy and by a quicker direct prediction, which needn't agree with it. This cell was quenched with the gradient, and the glasses in the method's own check against measurements with the direct forces. The optical permittivity is from r²SCAN in VASP.", "check_against_measurements": {"summary": "This method failed its check, against internal photoemission from one group on 12 channels and photoemission from seven groups on silicon. Between channels, a change in the insulator's conduction edge over the channel's valence edge was 0.68 eV off (root mean square), where 0.5 was allowed and predicting no change gives 0.70. A change of insulator was 0.69 eV off for electrons, against 0.64, and 0.87 for holes, against 0.92. Without silica, both were about twice as far off as predicting no change. Against internal photoemission, the conduction edges of insulators other than silica lay 0.5 eV too low on silicon, on average, and 0.5 eV too high on germanium. Barriers for holes were 0.7 eV too high on average, and Al₂O₃'s and HfO₂'s on silicon 0.9 to 2.3 eV too high. Nine of the alloy channels weren't compared, SiGe among them. The channel's gap, which the barrier for electrons subtracts, is unchecked, as are the density, the permittivity and the bonds.", "properties": {}}, "caveats": ["By our own rule, a cell is partly crystallised if its cations' strongest Bragg peak is over half a perfect crystal's. Glassy ones have 0.15 to 0.4 of it, and some lie between.", "The hybrid's gaps of these glasses can miss those of real films by about 2 eV either way. Silica's is 9.9 eV against a measured 8.9 (Afanas'ev and Stesmans, 2000)."], "quench_ps": 13.8, "partly_crystallised": false, "density_g_cm3": 4.15, "optical_permittivity_zz": 2.899, "gap_ev": {"r2scan": 3.301, "hse06": 4.23, "dielectric_dependent_pbe0": 5.755, "dielectric_dependent_pbe0_with_vibrations": 5.449}, "cations": {"Al": {"anions_around": 4.042, "median_bond_angstrom": 1.766}, "Ba": {"anions_around": 5.542, "median_bond_angstrom": 2.726}}, "largest_force_left_ev_angstrom": 0.043, "structure_from_learned_potential": {"lattice_angstrom": [[12.544, 0.0, 0.0], [0.0, 12.544, 0.0], [0.0, 0.0, 12.544]], "sites_fractional": [["Al", 0.8907, 0.3967, 0.4317], ["O", 0.5598, 0.2892, 0.5422], ["O", 0.2412, 0.0094, 0.0554], ["Al", 0.8585, 0.3715, 0.8476], ["Ba", 0.5754, 0.9135, 0.3202], ["O", 0.1159, 0.798, 0.3044], ["O", 0.3556, 0.4657, 0.8728], ["Ba", 0.4451, 0.0712, 0.9861], ["O", 0.8246, 0.307, 0.5057], ["O", 0.3498, 0.3446, 0.6667], ["O", 0.0841, 0.6115, 0.8998], ["O", 0.0607, 0.8101, 0.7802], ["O", 0.2774, 0.2238, 0.9643], ["O", 0.5967, 0.0641, 0.4592], ["Ba", 0.7091, 0.4325, 0.6249], ["Al", 0.8132, 0.8257, 0.5291], ["Ba", 0.6004, 0.631, 0.1705], ["O", 0.7958, 0.4142, 0.9658], ["Al", 0.2165, 0.5597, 0.4309], ["Al", 0.2237, 0.3587, 0.6004], ["O", 0.6161, 0.0108, 0.0894], ["Al", 0.2232, 0.9408, 0.9338], ["Al", 0.0822, 0.7505, 0.9082], ["Ba", 0.2647, 0.6846, 0.1823], ["Ba", 0.0335, 0.589, 0.6797], ["Ba", 0.1481, 0.4121, 0.8957], ["O", 0.5317, 0.3918, 0.7324], ["Ba", 0.7181, 0.0975, 0.7743], ["O", 0.9371, 0.6783, 0.3698], ["O", 0.7048, 0.7958, 0.4489], ["O", 0.3363, 0.6111, 0.3835], ["O", 0.4931, 0.2199, 0.3308], ["Al", 0.2715, 0.1358, 0.5051], ["Al", 0.7061, 0.905, 0.0738], ["O", 0.3841, 0.8239, 0.3077], ["Ba", 0.237, 0.9671, 0.2729], ["O", 0.86, 0.7018, 0.5778], ["O", 0.0163, 0.9997, 0.6664], ["O", 0.2674, 0.1629, 0.3681], ["Ba", 0.1298, 0.3351, 0.2947], ["Al", 0.0256, 0.9466, 0.7941], ["O", 0.8408, 0.9552, 0.0809], ["Al", 0.4138, 0.725, 0.4029], ["Al", 0.6705, 0.141, 0.0923], ["Ba", 0.7979, 0.4102, 0.1681], ["Ba", 0.1142, 0.8638, 0.5409], ["O", 0.1183, 0.0141, 0.8728], ["Al", 0.3575, 0.2216, 0.2792], ["O", 0.6804, 0.818, 0.1769], ["O", 0.874, 0.4894, 0.7697], ["Ba", 0.886, 0.774, 0.2033], ["Al", 0.648, 0.6672, 0.4607], ["Al", 0.8892, 0.9898, 0.6111], ["O", 0.4039, 0.1613, 0.5514], ["Al", 0.8687, 0.613, 0.4692], ["O", 0.1354, 0.6582, 0.4932], ["O", 0.1383, 0.5629, 0.3094], ["O", 0.4202, 0.7669, 0.5362], ["O", 0.7423, 0.166, 0.9788], ["O", 0.7867, 0.898, 0.6513], ["O", 0.9769, 0.2973, 0.867], ["O", 0.1145, 0.1994, 0.132], ["O", 0.9396, 0.4987, 0.5074], ["O", 0.3965, 0.5807, 0.6851], ["O", 0.4977, 0.1686, 0.7597], ["O", 0.3334, 0.9642, 0.8482], ["O", 0.9668, 0.7914, 0.9822], ["O", 0.9041, 0.9249, 0.485], ["O", 0.4149, 0.6064, 0.0741], ["Ba", 0.9576, 0.1395, 0.0016], ["Ba", 0.2593, 0.1495, 0.7771], ["O", 0.588, 0.4064, 0.2289], ["Ba", 0.4304, 0.9509, 0.6451], ["Ba", 0.3658, 0.679, 0.8862], ["Ba", 0.7039, 0.7493, 0.7516], ["O", 0.1852, 0.2245, 0.573], ["O", 0.9307, 0.3591, 0.3098], ["Ba", 0.6198, 0.3281, 0.9062], ["Ba", 0.7871, 0.1323, 0.4152], ["O", 0.2545, 0.0006, 0.5308], ["O", 0.2018, 0.8035, 0.9617], ["O", 0.803, 0.603, 0.1316], ["O", 0.5417, 0.6692, 0.3696], ["O", 0.3347, 0.3566, 0.257], ["O", 0.6013, 0.6355, 0.59], ["O", 0.7421, 0.5651, 0.4315], ["Al", 0.519, 0.1759, 0.4691], ["Al", 0.0744, 0.6788, 0.3634], ["O", 0.7358, 0.8382, 0.9476], ["O", 0.5531, 0.2306, 0.0897], ["Ba", 0.8664, 0.6068, 0.9477], ["O", 0.7693, 0.2925, 0.7718], ["Al", 0.4057, 0.455, 0.744], ["O", 0.3447, 0.1455, 0.1656], ["Al", 0.5817, 0.2684, 0.2251], ["Al", 0.4762, 0.6842, 0.6369], ["Ba", 0.4621, 0.4456, 0.4024], ["Al", 0.232, 0.1524, 0.077], ["O", 0.702, 0.1918, 0.2224], ["O", 0.8343, 0.1133, 0.6116], ["O", 0.5067, 0.7716, 0.7431], ["O", 0.9025, 0.9758, 0.8568], ["Al", 0.8697, 0.8894, 0.9592], ["Ba", 0.3998, 0.401, 0.0685], ["O", 0.1339, 0.4053, 0.6948], ["Ba", 0.9732, 0.2536, 0.6581], ["Al", 0.4796, 0.2707, 0.6619], ["O", 0.2367, 0.4336, 0.4832]]}, "structure_after_r2scan": {"lattice_angstrom": [[12.857, 0.398, -0.07], [0.398, 12.263, 0.206], [-0.07, 0.206, 12.461]], "sites_fractional": [["Al", 0.8552, 0.4528, 0.4181], ["O", 0.552, 0.2749, 0.5471], ["O", 0.2349, 0.0108, 0.0614], ["Al", 0.8902, 0.3516, 0.844], ["Ba", 0.5743, 0.9273, 0.3075], ["O", 0.1326, 0.8199, 0.3173], ["O", 0.3526, 0.4702, 0.8622], ["Ba", 0.4314, 0.0847, 0.9479], ["O", 0.7863, 0.3485, 0.4688], ["O", 0.3559, 0.3342, 0.6683], ["O", 0.0954, 0.5962, 0.9309], ["O", 0.0538, 0.7919, 0.8029], ["O", 0.2593, 0.2142, 0.9436], ["O", 0.6012, 0.0598, 0.4575], ["Ba", 0.6775, 0.4204, 0.6249], ["Al", 0.8134, 0.8535, 0.5276], ["Ba", 0.5828, 0.6173, 0.1702], ["O", 0.8677, 0.3689, 0.9814], ["Al", 0.2304, 0.5719, 0.4318], ["Al", 0.2337, 0.3634, 0.5999], ["O", 0.604, 0.0021, 0.0625], ["Al", 0.2129, 0.9341, 0.9475], ["Al", 0.0832, 0.7374, 0.9355], ["Ba", 0.2709, 0.6984, 0.1804], ["Ba", 0.0449, 0.6025, 0.6897], ["Ba", 0.1483, 0.3967, 0.8906], ["O", 0.5313, 0.3437, 0.7596], ["Ba", 0.7196, 0.1117, 0.7744], ["O", 0.9533, 0.7052, 0.3798], ["O", 0.7163, 0.8084, 0.4432], ["O", 0.3467, 0.6204, 0.3843], ["O", 0.4813, 0.2139, 0.3255], ["Al", 0.2684, 0.1409, 0.5027], ["Al", 0.6946, 0.8894, 0.0682], ["O", 0.3976, 0.8314, 0.3073], ["Ba", 0.2436, 0.9766, 0.2709], ["O", 0.8719, 0.7284, 0.5853], ["O", 0.0118, 0.992, 0.6804], ["O", 0.2631, 0.1676, 0.3636], ["Ba", 0.1215, 0.3618, 0.2955], ["Al", 0.0108, 0.9303, 0.8085], ["O", 0.8222, 0.9374, 0.092], ["Al", 0.4281, 0.7276, 0.405], ["Al", 0.6567, 0.1288, 0.0817], ["Ba", 0.7977, 0.3712, 0.1729], ["Ba", 0.1077, 0.8784, 0.5321], ["O", 0.0944, 0.9958, 0.8938], ["Al", 0.3467, 0.2294, 0.2735], ["O", 0.6643, 0.8034, 0.1738], ["O", 0.9177, 0.4785, 0.7841], ["Ba", 0.8511, 0.7276, 0.2062], ["Al", 0.6657, 0.6776, 0.4572], ["Al", 0.8908, 0.0125, 0.6151], ["O", 0.3998, 0.1532, 0.5437], ["Al", 0.8899, 0.6389, 0.4813], ["O", 0.1455, 0.6666, 0.4984], ["O", 0.1496, 0.5814, 0.3105], ["O", 0.4363, 0.7614, 0.54], ["O", 0.7367, 0.1711, 0.9811], ["O", 0.7834, 0.928, 0.6473], ["O", 0.9973, 0.2546, 0.8281], ["O", 0.1102, 0.2174, 0.1228], ["O", 0.9382, 0.5063, 0.5185], ["O", 0.4506, 0.5503, 0.6697], ["O", 0.5028, 0.1207, 0.7458], ["O", 0.3085, 0.9537, 0.8489], ["O", 0.9659, 0.7743, 0.0064], ["O", 0.9008, 0.9529, 0.4857], ["O", 0.4103, 0.6039, 0.065], ["Ba", 0.954, 0.1386, 0.0038], ["Ba", 0.1786, 0.1299, 0.763], ["O", 0.5815, 0.395, 0.2263], ["Ba", 0.4205, 0.9468, 0.6575], ["Ba", 0.3632, 0.6791, 0.8785], ["Ba", 0.7149, 0.7649, 0.7523], ["O", 0.1833, 0.2378, 0.5639], ["O", 0.9259, 0.4181, 0.3066], ["Ba", 0.6532, 0.3575, 0.9304], ["Ba", 0.7704, 0.1485, 0.4216], ["O", 0.2427, 0.0099, 0.5464], ["O", 0.1983, 0.7942, 0.9833], ["O", 0.7668, 0.5633, 0.1144], ["O", 0.5554, 0.6649, 0.3765], ["O", 0.3245, 0.3697, 0.2544], ["O", 0.6338, 0.642, 0.5907], ["O", 0.775, 0.5875, 0.417], ["Al", 0.5124, 0.1674, 0.4667], ["Al", 0.0864, 0.6992, 0.3661], ["O", 0.7416, 0.8163, 0.9525], ["O", 0.5449, 0.2311, 0.0777], ["Ba", 0.888, 0.5801, 0.9594], ["O", 0.7744, 0.3158, 0.7803], ["Al", 0.4177, 0.4357, 0.7463], ["O", 0.337, 0.1633, 0.1544], ["Al", 0.5688, 0.2564, 0.2176], ["Al", 0.5037, 0.6748, 0.6375], ["Ba", 0.4586, 0.4381, 0.3996], ["Al", 0.2244, 0.1584, 0.0696], ["O", 0.682, 0.1641, 0.2185], ["O", 0.8463, 0.1463, 0.6124], ["O", 0.5177, 0.7556, 0.7503], ["O", 0.8887, 0.9612, 0.866], ["Al", 0.8655, 0.8743, 0.9745], ["Ba", 0.3883, 0.398, 0.059], ["O", 0.1439, 0.416, 0.6892], ["Ba", 0.9709, 0.3072, 0.6196], ["Al", 0.4748, 0.2418, 0.6672], ["O", 0.2536, 0.4404, 0.4824]]}, "run_times": ["r²SCAN and HSE06 on the channel's crystal in our DFT code (8 atoms): 44 s on 16 vCPUs (Intel Xeon).", "melt and quench of the insulator on the channel with PET-MAD, 10 runs (230 atoms): 974 to 2,464 s each on 16 vCPUs (AMD EPYC).", "r²SCAN relaxation of the stack in our DFT code, 10 runs (230 atoms): 240 to 545 s each on 16 vCPUs (AMD EPYC, Intel Xeon).", "melt, quench and vibrations of the glass with PET-MAD, on its energy's gradient, 6 runs (108 atoms): 2,000 to 3,455 s each on 4 vCPUs (AMD EPYC, Intel Xeon).", "r²SCAN relaxation of the glass in our DFT code, 6 runs (108 atoms): 243 to 555 s each on 16 vCPUs (AMD EPYC, Intel Xeon).", "levels of the glass in our DFT code, once with HSE06 and twice with dielectric-dependent PBE0, 6 runs (108 atoms): 201 to 757 s each on 16 vCPUs (AMD EPYC, Intel Xeon)."]}